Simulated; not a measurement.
{"formula": "Hf3Ti3Sn", "space_group": "P6_3/m", "property": "plasma frequency and Fermi velocity", "method": {"name": "r²SCAN", "program": "The DFT code and BoltzTraP2 26.3.1", "known_error": "In our tests on 28 metals, its plasma frequencies missed the measured ones by 13% in the median and were mostly too high, most of all in the magnets Fe and FeSn, at 1.7 and 2.6 times the measured."}, "notes": ["BoltzTraP2 interpolated the bands from 1520 irreducible k-points. The sums over the Fermi surface are at 300 K, without spin–orbit coupling, averaged over magnetic domains. The plasma frequency is Drude's, unscreened. All electrons are taken to have one mean free path λ, which isn't calculated. Correlations that make electrons heavier are left out.", "These are the figures of the magnetic order that is given, and can change much with that order."], "caution": "The crystal's structure or ground state is in some doubt; see the notes after the results.", "values": {"plasma_frequency_eV": 1.37, "rms_fermi_velocity_1e5_m_per_s": 1.33, "resistivity_times_mean_free_path_1e-16_ohm_m2": 38.2, "lowest_plasma_frequency_eV": 1.35, "highest_plasma_frequency_eV": 1.4, "resistivity_times_mean_free_path_along_best_axis_1e-16_ohm_m2": 36.9, "resistivity_times_mean_free_path_along_worst_axis_1e-16_ohm_m2": 38.9, "spin_polarisation_of_current_percent": -1}, "structure": {"cell": {"a": 8.237, "c": 4.755}, "sites": [["Hf", "6h", 0.0873, 0.2586, 0.25], ["Ti", "6h", 0.5074, 0.4127, 0.25], ["Sn", "2c", "1/3", "2/3", 0.25]], "relaxed_in": "r²SCAN", "starting_structure": "a calculated one from the Alexandria database"}, "ground_state": {"method": "r²SCAN", "program": "dft", "energy_above_hull_meV_per_atom": 75, "magnetic_order": "ferrimagnetic", "kind_of_order_is_decided_in_this_method": false}, "notes_on_the_results": {"notes": ["The plasma frequency is 1.35 eV in the ab plane and 1.40 along c, with a root mean square of 1.37.", "The resistivity times λ is 38.9 × 10⁻¹⁶ Ω m² in the ab plane and 36.9 along c, with a harmonic mean of 38.2.", "The mean plasma frequency is 0.97 eV for the majority spin and 0.97 eV for the minority spin, which add in squares. In these sums the two spins have 0.46 and 0.35 states per eV and atom, with root-mean-square velocities of 1.25 and 1.44 × 10⁵ m/s. With one relaxation time, the current's spin polarisation is 1%, in favour of the minority spin.", "The remaining notes are on the crystal's structure and ground state.", "The magnetic order is undecided, since the lowest states are too close to rank with confidence. Only some starts reach its moments, and DFT often gives such a metal moments that the real one lacks, so this one's may not be real."]}, "run_times": {"this_property": ["r²SCAN single point with band energies, 9 runs (14 atoms, 324 k-points, spin-polarised): from 78 s (bands at 90 k-points) to 6.0 min (bands at 570 k-points) on 16 vCPUs, summing to 25 min.", "BoltzTraP2, band interpolation and Boltzmann transport, 4 runs (14 atoms): from 5 s (22 bands, 90 irreducible k-points) to 17 s (20 bands, 1,520 irreducible k-points) on 4 vCPUs (Intel Xeon), summing to 38 s.", "Together these used 6.6 vCPU-hours."]}}